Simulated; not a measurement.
{"formula": "Zr5Sb4", "space_group": "P6_3/mcm", "property": "orbital make-up of the electronic states", "method": {"name": "r²SCAN, with Löwdin's projections of the states", "program": "our DFT code", "known_error": "In our tests on 61 crystals, our DFT code and VASP agreed within 0.05 eV on a centre and 1 point on a share nine times in ten, but another choice of orbitals often changes a share by 10 to 60% of itself, and typically moves a centre by 0.1 eV, or by 0.3 for an early metal's d and 0.7 for a metal's p."}, "notes": ["Our DFT code projects the states on free atoms' orbitals, made orthogonal by Löwdin's method, and our own script averages over energy, so counts and shares are approximate.", "A shell's centre is the mean energy of the middle 80% of its filled states, over all its element's atoms, and its marks are the means around their 10% and 90% points. Its count includes its share of the bonds, so a formally empty shell has one too.", "Energies are from the Fermi level, and states are counted down to −17 eV. A shell may have gaps between its marks, so its centre is a mean and needn't be a level. Weight in a distant band can pull a mark far out, and the centre too.", "Densities of states are of both spins, and are converged to about 5%, except beside narrow peaks and in dips. Those at the Fermi level are averaged over about 0.1 eV, so beside a steep edge they take in its tail.", "The rest of the states lies in shells that aren't named, such as most elements' outer s, or in no orbital, as between the atoms. Most metals' empty p shells aren't projected on, so their neighbours' counts and shares take in part of that weight.", "These states are calculated without spin–orbit coupling, which would split Sb 5p."], "structure": {"cell": {"a": 8.821, "c": 5.942}, "sites": [["Zr", "4d", "1/3", "2/3", 0], ["Zr", "6g", 0.2807, 0, 0.25], ["Sb", "2b", 0, 0, 0], ["Sb", "6g", 0.6105, 0, 0.25]], "relaxed_in": "r²SCAN", "starting_structure": "a calculated one from the Materials Project"}, "values": {"filled_shells": {"Zr 4d": {"electrons_per_atom": 3.3, "centre_eV": -2.37, "lower_mark_eV": -6.4, "upper_mark_eV": -0.4}, "Sb 5s": {"electrons_per_atom": 1.5, "centre_eV": -10.49, "lower_mark_eV": -11.8, "upper_mark_eV": -7.7}, "Sb 5p": {"electrons_per_atom": 3.5, "centre_eV": -3.94, "lower_mark_eV": -6.0, "upper_mark_eV": -2.0}}, "states_at_the_fermi_level_per_eV_per_atom": 0.7, "mean_states_per_eV_per_atom_in_ranges_from_the_fermi_level": {"−1.5 to 0 eV": 0.59, "−0.3 to 0 eV": 0.63, "0 to 0.3 eV": 0.53, "0 to 1.5 eV": 0.81}, "shares_at_the_fermi_level_percent": {"Zr 4d": 80, "Sb 5p": 11, "Sb 5s": 1, "the rest": 8}, "states_at_the_fermi_level_per_eV_per_atom_of_its_element": {"Zr 4d": 1.01, "Sb 5s": 0.019, "Sb 5p": 0.17}}, "ground_state": {"method": "r²SCAN", "program": "our DFT code", "energy_above_hull_meV_per_atom": 49, "magnetic_order": "none"}, "notes_on_the_results": {"notes": ["Within 1.5 eV of the Fermi level the density of states, per eV and atom and averaged over about 0.1 eV, is highest (1.22) at +1.45 eV. Within 1.5 eV of the Fermi level it is lowest (0.33) at −0.40 eV."]}, "run_times": {"this_property": ["Our DFT code, r²SCAN single point with density of states (18 atoms, 150 k-points, 891-point k-mesh for the density of states): 29 s on 16 vCPUs (AMD EPYC)."]}}